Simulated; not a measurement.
{"material": "amorphous Sc₀.₉Nd₀.₁O₁.₂₉N₀.₁₄ on GaN", "family": "amorphous insulators on GaN and silicon carbide", "design": {"channel": "GaN", "host": "Sc", "guest": "Nd", "share": 0.1, "nitrogen": 0.1}, "what": "one periodic stack of amorphous Sc₀.₉Nd₀.₁O₁.₂₉N₀.₁₄ and GaN(0001), with two interfaces", "formula": "Ga120Nd5Sc43H18N128O69", "method": "Quenched from the melt with the learned potential PET-MAD, and partly relaxed in r²SCAN (our DFT code) with the channel's inner planes held. The barriers use this stack's line-up, HSE06 edges for the channel, and dielectric-dependent PBE0 edges for the vibrating glass. The channel is two mirrored halves, whose backs are capped with hydrogen and face each other across a gap.", "check_against_measurements": {"summary": "Barriers for holes were compared with 18 photoemission values from three groups, mostly of simple oxides on GaN. A change of insulator within one group's values was 0.63 eV off, against 1.03 eV for predicting no change, but among the metal oxides alone it was hardly better than predicting no change. Barriers for electrons failed the same check (1.6 eV off, no better than no change), and oxynitrides, the interface's own dipole and the other properties are unchecked.", "properties": {"barrier for holes": {"bar": "missed, with an error in a change of 0.63 eV, where 0.5 was allowed and predicting no change gives 1.03", "least_change_taken_as_resolved": "0.65 eV"}}, "failed": {"barrier for electrons": "an error in a change of 1.63 eV, against a bar of 0.50 and 1.60 for predicting no change"}}, "known_limit": "Against 12 measured cases on GaN and SiC, ten of this method's conduction edges were within about 0.8 eV, as often high as low. MgO's was about 3 eV too low, and that of an oxide of Al and Ti 1.5 eV too high. So a change in the barrier for electrons between insulators was no better than predicting none. Where our DFT code holds a lanthanide's 4f shell in the core, it uses pslibrary's PAW files with an added f projector. That projector was set by agreement with VASP, so a repeat in VASP isn't wholly independent.", "caveats": ["The learned potential treated Nd as La. DFT has Nd with its 4f shell in the core, so the edges leave out any 4f levels.", "By our own rule, a cell is partly crystallised if its cations' strongest Bragg peak is over half a perfect crystal's. Glassy ones have 0.15 to 0.4 of it, and some lie between.", "The hybrid's gaps of these glasses can miss those of real films by about 2 eV either way. Silica's is 9.9 eV against a measured 8.9 (Afanas'ev and Stesmans, 2000), and MgO's barriers on GaN are 2.3 eV for holes and 0.1 for electrons, against a measured 1.2 and 2.8 (Supardan and colleagues, 2019)."], "quench_ps": 13.8, "partly_crystallised": false, "strongest_bragg_peak_of_the_cations": 0.414, "barriers_ev": {"electrons": 1.59, "holes": 0.009}, "r2scan_gap_at_one_k_point_ev": 1.807, "largest_force_left_ev_angstrom": 0.646, "structure_from_learned_potential": {"lattice_angstrom": [[9.567, 5.524, 0.0], [-9.567, 5.524, 0.0], [0.0, 0.0, 47.247]], "sites_fractional": [["Ga", 0.0043, 0.5084, 0.5944], ["Ga", 0.1715, 0.8429, 0.5921], ["Ga", 0.0025, 0.0081, 0.5935], ["Ga", 0.1696, 0.3428, 0.5944], ["Ga", 0.336, 0.6758, 0.5933], ["Ga", 0.3363, 0.1754, 0.5937], ["Ga", 0.5031, 0.51, 0.5953], ["Ga", 0.6705, 0.8425, 0.5944], ["Ga", 0.5037, 0.011, 0.5926], ["Ga", 0.6716, 0.3461, 0.5932], ["Ga", 0.8357, 0.6759, 0.5935], ["Ga", 0.8384, 0.1773, 0.593], ["N", 0.1704, 0.6751, 0.5797], ["N", 0.3371, 0.0091, 0.5795], ["N", 0.1691, 0.1748, 0.5807], ["N", 0.337, 0.5082, 0.5809], ["N", 0.504, 0.8425, 0.5805], ["N", 0.5026, 0.3432, 0.5808], ["N", 0.6692, 0.6754, 0.5806], ["N", 0.8361, 0.0079, 0.5804], ["N", 0.6709, 0.1775, 0.5802], ["N", 0.8378, 0.5103, 0.58], ["N", 0.0027, 0.8414, 0.5802], ["N", 0.0039, 0.3419, 0.5797], ["Ga", 0.167, 0.6672, 0.5387], ["Ga", 0.3339, 0.0012, 0.5384], ["Ga", 0.167, 0.1679, 0.5391], ["Ga", 0.3339, 0.5007, 0.5393], ["Ga", 0.5006, 0.8342, 0.539], ["Ga", 0.5003, 0.3348, 0.5392], ["Ga", 0.6667, 0.6674, 0.5391], ["Ga", 0.8335, 0.0007, 0.5389], ["Ga", 0.6675, 0.1682, 0.5388], ["Ga", 0.8343, 0.5013, 0.5389], ["Ga", 0.0, 0.8341, 0.5387], ["Ga", 0.0008, 0.3345, 0.5388], ["N", 0.0, 0.5, 0.5253], ["N", 0.1667, 0.8333, 0.5253], ["N", 0.0, 0.0, 0.5253], ["N", 0.1667, 0.3333, 0.5253], ["N", 0.3333, 0.6667, 0.5253], ["N", 0.3333, 0.1667, 0.5253], ["N", 0.5, 0.5, 0.5253], ["N", 0.6667, 0.8333, 0.5253], ["N", 0.5, 0.0, 0.5253], ["N", 0.6667, 0.3333, 0.5253], ["N", 0.8333, 0.6667, 0.5253], ["N", 0.8333, 0.1667, 0.5253], ["Ga", 0.0, 0.5, 0.4839], ["Ga", 0.1667, 0.8333, 0.4839], ["Ga", 0.0, 0.0, 0.4839], ["Ga", 0.1667, 0.3333, 0.4839], ["Ga", 0.3333, 0.6667, 0.4839], ["Ga", 0.3333, 0.1667, 0.4839], ["Ga", 0.5, 0.5, 0.4839], ["Ga", 0.6667, 0.8333, 0.4839], ["Ga", 0.5, 0.0, 0.4839], ["Ga", 0.6667, 0.3333, 0.4839], ["Ga", 0.8333, 0.6667, 0.4839], ["Ga", 0.8333, 0.1667, 0.4839], ["N", 0.1667, 0.6667, 0.4704], ["N", 0.3333, 1.0, 0.4704], ["N", 0.1667, 0.1667, 0.4704], ["N", 0.3333, 0.5, 0.4704], ["N", 0.5, 0.8333, 0.4704], ["N", 0.5, 0.3333, 0.4704], ["N", 0.6667, 0.6667, 0.4704], ["N", 0.8333, 1.0, 0.4704], ["N", 0.6667, 0.1667, 0.4704], ["N", 0.8333, 0.5, 0.4704], ["N", 0.0, 0.8333, 0.4704], ["N", 1.0, 0.3333, 0.4704], ["Ga", 0.1667, 0.6667, 0.4289], ["Ga", 0.3333, 1.0, 0.4289], ["Ga", 0.1667, 0.1667, 0.4289], ["Ga", 0.3333, 0.5, 0.4289], ["Ga", 0.5, 0.8333, 0.4289], ["Ga", 0.5, 0.3333, 0.4289], ["Ga", 0.6667, 0.6667, 0.4289], ["Ga", 0.8333, 1.0, 0.4289], ["Ga", 0.6667, 0.1667, 0.4289], ["Ga", 0.8333, 0.5, 0.4289], ["Ga", 0.0, 0.8333, 0.4289], ["Ga", 1.0, 0.3333, 0.4289], ["N", 0.0, 0.5, 0.4154], ["N", 0.1667, 0.8333, 0.4154], ["N", 0.0, 0.0, 0.4154], ["N", 0.1667, 0.3333, 0.4154], ["N", 0.3333, 0.6667, 0.4154], ["N", 0.3333, 0.1667, 0.4154], ["N", 0.5, 0.5, 0.4154], ["N", 0.6667, 0.8333, 0.4154], ["N", 0.5, 0.0, 0.4154], ["N", 0.6667, 0.3333, 0.4154], ["N", 0.8333, 0.6667, 0.4154], ["N", 0.8333, 0.1667, 0.4154], ["Ga", 0.0, 0.5, 0.374], ["Ga", 0.1667, 0.8333, 0.374], ["Ga", 0.0, 0.0, 0.374], ["Ga", 0.1667, 0.3333, 0.374], ["Ga", 0.3333, 0.6667, 0.374], ["Ga", 0.3333, 0.1667, 0.374], ["Ga", 0.5, 0.5, 0.374], ["Ga", 0.6667, 0.8333, 0.374], ["Ga", 0.5, 0.0, 0.374], ["Ga", 0.6667, 0.3333, 0.374], ["Ga", 0.8333, 0.6667, 0.374], ["Ga", 0.8333, 0.1667, 0.374], ["N", 0.1667, 0.6667, 0.3604], ["N", 0.3333, 1.0, 0.3604], ["N", 0.1667, 0.1667, 0.3604], ["N", 0.3333, 0.5, 0.3604], ["N", 0.5, 0.8333, 0.3604], ["N", 0.5, 0.3333, 0.3604], ["N", 0.6667, 0.6667, 0.3604], ["N", 0.8333, 1.0, 0.3604], ["N", 0.6667, 0.1667, 0.3604], ["N", 0.8333, 0.5, 0.3604], ["N", 0.0, 0.8333, 0.3604], ["N", 1.0, 0.3333, 0.3604], ["H", 0.3333, 1.0, 0.3388], ["H", 0.1667, 0.1667, 0.3388], ["H", 0.3333, 0.5, 0.3388], ["H", 0.5, 0.8333, 0.3388], ["H", 0.6667, 0.6667, 0.3388], ["H", 0.6667, 0.1667, 0.3388], ["H", 0.8333, 0.5, 0.3388], ["H", 0.0, 0.8333, 0.3388], ["H", 1.0, 0.3333, 0.3388], ["Ga", 0.9986, 0.4933, 0.0012], ["Ga", 0.1685, 0.835, 0.0028], ["Ga", 0.9998, 0.9968, 0.0004], ["Ga", 0.1674, 0.3284, 0.9985], ["Ga", 0.3383, 0.6611, 0.0006], ["Ga", 0.3317, 0.1619, 0.9985], ["Ga", 0.5035, 0.4956, 0.9997], ["Ga", 0.6647, 0.825, 0.9975], ["Ga", 0.4979, 0.9936, 0.9988], ["Ga", 0.668, 0.3288, 0.9999], ["Ga", 0.8325, 0.6612, 0.9996], ["Ga", 0.8292, 0.1579, 0.0025], ["N", 0.1686, 0.6632, 0.0125], ["N", 0.3351, 0.9995, 0.0142], ["N", 0.1663, 0.1628, 0.0134], ["N", 0.3346, 0.4939, 0.0134], ["N", 0.5011, 0.8286, 0.0135], ["N", 0.4997, 0.3275, 0.0125], ["N", 0.6679, 0.662, 0.0134], ["N", 0.8311, 0.9916, 0.0136], ["N", 0.6641, 0.1611, 0.0141], ["N", 0.8344, 0.4972, 0.0137], ["N", 0.9976, 0.8288, 0.0136], ["N", 0.9997, 0.3277, 0.0136], ["Ga", 0.1674, 0.6662, 0.055], ["Ga", 0.3347, 0.0012, 0.0551], ["Ga", 0.167, 0.1664, 0.0547], ["Ga", 0.3336, 0.499, 0.0548], ["Ga", 0.5009, 0.8333, 0.0546], ["Ga", 0.4997, 0.3324, 0.0544], ["Ga", 0.6668, 0.6665, 0.0546], ["Ga", 0.8326, 0.998, 0.055], ["Ga", 0.6658, 0.1659, 0.0551], ["Ga", 0.8332, 0.4998, 0.0551], ["Ga", 0.999, 0.8327, 0.0552], ["Ga", 0.0005, 0.3325, 0.0551], ["N", 0.0, 0.5, 0.0685], ["N", 0.1667, 0.8333, 0.0685], ["N", 0.0, 0.0, 0.0685], ["N", 0.1667, 0.3333, 0.0685], ["N", 0.3333, 0.6667, 0.0685], ["N", 0.3333, 0.1667, 0.0685], ["N", 0.5, 0.5, 0.0685], ["N", 0.6667, 0.8333, 0.0685], ["N", 0.5, 0.0, 0.0685], ["N", 0.6667, 0.3333, 0.0685], ["N", 0.8333, 0.6667, 0.0685], ["N", 0.8333, 0.1667, 0.0685], ["Ga", 0.0, 0.5, 0.1099], ["Ga", 0.1667, 0.8333, 0.1099], ["Ga", 0.0, 0.0, 0.1099], ["Ga", 0.1667, 0.3333, 0.1099], ["Ga", 0.3333, 0.6667, 0.1099], ["Ga", 0.3333, 0.1667, 0.1099], ["Ga", 0.5, 0.5, 0.1099], ["Ga", 0.6667, 0.8333, 0.1099], ["Ga", 0.5, 0.0, 0.1099], ["Ga", 0.6667, 0.3333, 0.1099], ["Ga", 0.8333, 0.6667, 0.1099], ["Ga", 0.8333, 0.1667, 0.1099], ["N", 0.1667, 0.6667, 0.1235], ["N", 0.3333, 1.0, 0.1235], ["N", 0.1667, 0.1667, 0.1235], ["N", 0.3333, 0.5, 0.1235], ["N", 0.5, 0.8333, 0.1235], ["N", 0.5, 0.3333, 0.1235], ["N", 0.6667, 0.6667, 0.1235], ["N", 0.8333, 1.0, 0.1235], ["N", 0.6667, 0.1667, 0.1235], ["N", 0.8333, 0.5, 0.1235], ["N", 0.0, 0.8333, 0.1235], ["N", 1.0, 0.3333, 0.1235], ["Ga", 0.1667, 0.6667, 0.1649], ["Ga", 0.3333, 1.0, 0.1649], ["Ga", 0.1667, 0.1667, 0.1649], ["Ga", 0.3333, 0.5, 0.1649], ["Ga", 0.5, 0.8333, 0.1649], ["Ga", 0.5, 0.3333, 0.1649], ["Ga", 0.6667, 0.6667, 0.1649], ["Ga", 0.8333, 1.0, 0.1649], ["Ga", 0.6667, 0.1667, 0.1649], ["Ga", 0.8333, 0.5, 0.1649], ["Ga", 0.0, 0.8333, 0.1649], ["Ga", 1.0, 0.3333, 0.1649], ["N", 0.0, 0.5, 0.1785], ["N", 0.1667, 0.8333, 0.1785], ["N", 0.0, 0.0, 0.1785], ["N", 0.1667, 0.3333, 0.1785], ["N", 0.3333, 0.6667, 0.1785], ["N", 0.3333, 0.1667, 0.1785], ["N", 0.5, 0.5, 0.1785], ["N", 0.6667, 0.8333, 0.1785], ["N", 0.5, 0.0, 0.1785], ["N", 0.6667, 0.3333, 0.1785], ["N", 0.8333, 0.6667, 0.1785], ["N", 0.8333, 0.1667, 0.1785], ["Ga", 0.0, 0.5, 0.2199], ["Ga", 0.1667, 0.8333, 0.2199], ["Ga", 0.0, 0.0, 0.2199], ["Ga", 0.1667, 0.3333, 0.2199], ["Ga", 0.3333, 0.6667, 0.2199], ["Ga", 0.3333, 0.1667, 0.2199], ["Ga", 0.5, 0.5, 0.2199], ["Ga", 0.6667, 0.8333, 0.2199], ["Ga", 0.5, 0.0, 0.2199], ["Ga", 0.6667, 0.3333, 0.2199], ["Ga", 0.8333, 0.6667, 0.2199], ["Ga", 0.8333, 0.1667, 0.2199], ["N", 0.1667, 0.6667, 0.2334], ["N", 0.3333, 1.0, 0.2334], ["N", 0.1667, 0.1667, 0.2334], ["N", 0.3333, 0.5, 0.2334], ["N", 0.5, 0.8333, 0.2334], ["N", 0.5, 0.3333, 0.2334], ["N", 0.6667, 0.6667, 0.2334], ["N", 0.8333, 1.0, 0.2334], ["N", 0.6667, 0.1667, 0.2334], ["N", 0.8333, 0.5, 0.2334], ["N", 0.0, 0.8333, 0.2334], ["N", 1.0, 0.3333, 0.2334], ["H", 0.3333, 1.0, 0.255], ["H", 0.1667, 0.1667, 0.255], ["H", 0.3333, 0.5, 0.255], ["H", 0.5, 0.8333, 0.255], ["H", 0.6667, 0.6667, 0.255], ["H", 0.6667, 0.1667, 0.255], ["H", 0.8333, 0.5, 0.255], ["H", 0.0, 0.8333, 0.255], ["H", 1.0, 0.3333, 0.255], ["O", 0.0512, 0.843, 0.7395], ["Sc", 0.1676, 0.5132, 0.6574], ["Sc", 0.5033, 0.8287, 0.9362], ["O", 0.8039, 0.5567, 0.739], ["O", 0.0087, 0.492, 0.9607], ["Sc", 0.2809, 0.2686, 0.8684], ["Sc", 0.2335, 0.9852, 0.7237], ["O", 0.3103, 0.4369, 0.847], ["O", 0.5905, 0.654, 0.8461], ["N", 0.6601, 0.8104, 0.9578], ["Nd", 0.3387, 0.3574, 0.7016], ["Sc", 0.8372, 0.4872, 0.935], ["Sc", 0.7085, 0.3708, 0.7141], ["O", 0.7102, 0.2634, 0.8584], ["O", 0.3703, 0.4334, 0.7454], ["Sc", 0.6737, 0.7765, 0.8124], ["Sc", 0.502, 0.6901, 0.6581], ["O", 0.6756, 0.8564, 0.634], ["Sc", 0.8225, 0.9759, 0.9382], ["O", 0.8382, 0.9412, 0.7356], ["Sc", 0.6555, 0.1559, 0.9401], ["N", 0.5052, 0.8679, 0.6823], ["O", 0.5719, 0.5886, 0.7909], ["O", 0.3419, 0.6897, 0.6331], ["O", 0.2707, 0.6606, 0.8634], ["O", 0.8402, 0.6922, 0.6337], ["O", 0.34, 0.1698, 0.6326], ["O", 0.1807, 0.7049, 0.6784], ["O", 0.2631, 0.1471, 0.7463], ["O", 0.4801, 0.7321, 0.7372], ["Sc", 0.9535, 0.9194, 0.7635], ["Sc", 0.0164, 0.1898, 0.6567], ["O", 0.5074, 0.0252, 0.6323], ["O", 0.1652, 0.8375, 0.9629], ["O", 0.5232, 0.8029, 0.7936], ["O", 0.4834, 0.6385, 0.9109], ["O", 0.8367, 0.6534, 0.9592], ["Sc", 0.6589, 0.8508, 0.7148], ["O", 0.8254, 0.1454, 0.9626], ["Sc", 0.6731, 0.0276, 0.6566], ["Sc", 0.0229, 0.4419, 0.7559], ["O", 0.0545, 0.2784, 0.7409], ["N", 0.4914, 0.988, 0.9593], ["O", 0.5133, 0.5002, 0.9601], ["Sc", 0.4566, 0.2225, 0.7716], ["O", 0.5462, 0.3728, 0.6826], ["Sc", 0.5245, 0.0533, 0.7096], ["O", 0.9609, 0.2781, 0.8342], ["O", 0.1039, 0.0999, 0.855], ["O", 0.0322, 0.661, 0.9163], ["Sc", 0.2033, 0.2762, 0.7677], ["Sc", 0.3508, 0.4763, 0.9395], ["O", 0.3443, 0.0336, 0.6815], ["Sc", 0.8481, 0.8593, 0.6609], ["Sc", 0.4232, 0.5997, 0.7704], ["Sc", 0.7987, 0.5666, 0.7813], ["O", 0.8463, 0.7708, 0.7927], ["O", 0.8376, 0.3157, 0.915], ["Sc", 0.5056, 0.9307, 0.7656], ["O", 0.9802, 0.1562, 0.9147], ["Nd", 0.8207, 0.156, 0.8787], ["O", 0.6587, 0.0245, 0.7343], ["N", 0.1672, 0.3253, 0.9585], ["Sc", 0.0133, 0.6873, 0.6528], ["Sc", 0.3456, 0.86, 0.6554], ["O", 0.2095, 0.4828, 0.7835], ["Sc", 0.9945, 0.1214, 0.8244], ["Sc", 0.1804, 0.7522, 0.884], ["Sc", 0.0043, 0.8285, 0.938], ["Sc", 0.8771, 0.1701, 0.7198], ["Sc", 0.513, 0.2059, 0.6561], ["N", 0.6726, 0.1963, 0.6803], ["O", 0.6986, 0.3336, 0.9615], ["O", 0.153, 0.9719, 0.9114], ["Sc", 0.984, 0.3032, 0.9428], ["O", 0.8178, 0.9591, 0.8375], ["O", 0.0369, 0.0983, 0.7857], ["O", 0.8307, 0.0225, 0.681], ["O", 0.6761, 0.3649, 0.633], ["Sc", 0.6739, 0.5328, 0.6579], ["O", 0.0023, 0.3372, 0.6793], ["Nd", 0.9481, 0.8649, 0.8678], ["O", 0.7003, 0.4995, 0.9089], ["O", 0.3182, 0.8158, 0.917], ["Sc", 0.162, 0.1597, 0.935], ["O", 0.6739, 0.9964, 0.9139], ["O", 0.0034, 0.0131, 0.6335], ["O", 0.3087, 0.1433, 0.9594], ["O", 0.5231, 0.5402, 0.6344], ["O", 0.0632, 0.7622, 0.855], ["O", 0.8426, 0.3217, 0.7333], ["O", 0.9977, 0.9888, 0.9601], ["O", 0.1526, 0.1598, 0.681], ["Sc", 0.4257, 0.6152, 0.8693], ["Sc", 0.6069, 0.3189, 0.8858], ["Sc", 0.3133, 0.7193, 0.7139], ["O", 0.6729, 0.7069, 0.6818], ["Sc", 0.848, 0.3553, 0.6567], ["N", 0.009, 0.5189, 0.6337], ["O", 0.3473, 0.2901, 0.7975], ["O", 0.8435, 0.8236, 0.9137], ["O", 0.334, 0.6474, 0.9597], ["O", 0.1779, 0.8576, 0.6318], ["Sc", 0.4932, 0.4376, 0.8214], ["Nd", 0.7393, 0.262, 0.81], ["Nd", 0.1186, 0.5145, 0.8248], ["O", 0.3353, 0.5586, 0.6845], ["O", 0.8404, 0.1842, 0.6326], ["O", 0.8509, 0.5291, 0.6815], ["O", 0.0117, 0.8422, 0.6792], ["O", 0.4745, 0.3192, 0.8575], ["N", 0.9282, 0.4798, 0.7924], ["N", 0.3573, 0.9058, 0.7347], ["Sc", 0.1773, 0.0258, 0.6567], ["O", 0.1125, 0.6074, 0.7311], ["O", 0.5118, 0.1561, 0.9118], ["Sc", 0.176, 0.6795, 0.9468], ["O", 0.5249, 0.0973, 0.7868], ["Sc", 0.3439, 0.0114, 0.935], ["Sc", 0.6675, 0.6484, 0.9336], ["Sc", 0.9799, 0.6697, 0.7165], ["O", 0.1637, 0.3524, 0.6335], ["O", 0.6293, 0.3855, 0.7965], ["O", 0.2947, 0.3219, 0.9085], ["O", 0.5357, 0.2275, 0.7323]]}, "structure_after_r2scan": {"lattice_angstrom": [[9.567, 5.524, 0.0], [-9.567, 5.524, 0.0], [0.0, 0.0, 47.247]], "sites_fractional": [["Ga", 0.0012, 0.5045, 0.5951], ["Ga", 0.1685, 0.8378, 0.5928], ["Ga", 0.0, 0.004, 0.5934], ["Ga", 0.1669, 0.3384, 0.5941], ["Ga", 0.3331, 0.671, 0.5933], ["Ga", 0.3349, 0.1714, 0.5937], ["Ga", 0.5011, 0.5053, 0.5951], ["Ga", 0.6685, 0.8384, 0.5944], ["Ga", 0.5009, 0.0059, 0.5931], ["Ga", 0.6689, 0.3411, 0.5936], ["Ga", 0.834, 0.6719, 0.5942], ["Ga", 0.8353, 0.1729, 0.5934], ["N", 0.1677, 0.6709, 0.5799], ["N", 0.3345, 0.0044, 0.5797], ["N", 0.1675, 0.171, 0.5807], ["N", 0.335, 0.5043, 0.5808], ["N", 0.5017, 0.8381, 0.5806], ["N", 0.5011, 0.3393, 0.5807], ["N", 0.668, 0.6718, 0.5807], ["N", 0.8339, 0.0045, 0.5804], ["N", 0.6679, 0.173, 0.5804], ["N", 0.8347, 0.5064, 0.5804], ["N", 0.0005, 0.8375, 0.5804], ["N", 0.0008, 0.338, 0.5799], ["Ga", 0.1664, 0.6667, 0.5389], ["Ga", 0.3335, 0.0005, 0.5387], ["Ga", 0.1668, 0.1674, 0.5392], ["Ga", 0.3337, 0.5003, 0.5393], ["Ga", 0.5004, 0.8338, 0.5391], ["Ga", 0.5003, 0.3344, 0.5392], ["Ga", 0.6669, 0.6672, 0.5393], ["Ga", 0.8332, 0.0005, 0.539], ["Ga", 0.667, 0.1677, 0.539], ["Ga", 0.8339, 0.501, 0.5392], ["Ga", 0.9997, 0.8335, 0.539], ["Ga", 0.0003, 0.3343, 0.539], ["N", 0.0, 0.5, 0.5253], ["N", 0.1667, 0.8333, 0.5253], ["N", 0.0, 0.0, 0.5253], ["N", 0.1667, 0.3333, 0.5253], ["N", 0.3333, 0.6667, 0.5253], ["N", 0.3333, 0.1667, 0.5253], ["N", 0.5, 0.5, 0.5253], ["N", 0.6667, 0.8333, 0.5253], ["N", 0.5, 0.0, 0.5253], ["N", 0.6667, 0.3333, 0.5253], ["N", 0.8333, 0.6667, 0.5253], ["N", 0.8333, 0.1667, 0.5253], ["Ga", 0.0, 0.5, 0.4839], ["Ga", 0.1667, 0.8333, 0.4839], ["Ga", 0.0, 0.0, 0.4839], ["Ga", 0.1667, 0.3333, 0.4839], ["Ga", 0.3333, 0.6667, 0.4839], ["Ga", 0.3333, 0.1667, 0.4839], ["Ga", 0.5, 0.5, 0.4839], ["Ga", 0.6667, 0.8333, 0.4839], ["Ga", 0.5, 0.0, 0.4839], ["Ga", 0.6667, 0.3333, 0.4839], ["Ga", 0.8333, 0.6667, 0.4839], ["Ga", 0.8333, 0.1667, 0.4839], ["N", 0.1667, 0.6667, 0.4704], ["N", 0.3333, 1.0, 0.4704], ["N", 0.1667, 0.1667, 0.4704], ["N", 0.3333, 0.5, 0.4704], ["N", 0.5, 0.8333, 0.4704], ["N", 0.5, 0.3333, 0.4704], ["N", 0.6667, 0.6667, 0.4704], ["N", 0.8333, 1.0, 0.4704], ["N", 0.6667, 0.1667, 0.4704], ["N", 0.8333, 0.5, 0.4704], ["N", 0.0, 0.8333, 0.4704], ["N", 1.0, 0.3333, 0.4704], ["Ga", 0.1667, 0.6667, 0.4289], ["Ga", 0.3333, 1.0, 0.4289], ["Ga", 0.1667, 0.1667, 0.4289], ["Ga", 0.3333, 0.5, 0.4289], ["Ga", 0.5, 0.8333, 0.4289], ["Ga", 0.5, 0.3333, 0.4289], ["Ga", 0.6667, 0.6667, 0.4289], ["Ga", 0.8333, 1.0, 0.4289], ["Ga", 0.6667, 0.1667, 0.4289], ["Ga", 0.8333, 0.5, 0.4289], ["Ga", 0.0, 0.8333, 0.4289], ["Ga", 1.0, 0.3333, 0.4289], ["N", 0.0, 0.5, 0.4154], ["N", 0.1667, 0.8333, 0.4154], ["N", 0.0, 0.0, 0.4154], ["N", 0.1667, 0.3333, 0.4154], ["N", 0.3333, 0.6667, 0.4154], ["N", 0.3333, 0.1667, 0.4154], ["N", 0.5, 0.5, 0.4154], ["N", 0.6667, 0.8333, 0.4154], ["N", 0.5, 0.0, 0.4154], ["N", 0.6667, 0.3333, 0.4154], ["N", 0.8333, 0.6667, 0.4154], ["N", 0.8333, 0.1667, 0.4154], ["Ga", 0.0, 0.5, 0.374], ["Ga", 0.1667, 0.8333, 0.374], ["Ga", 0.0, 0.0, 0.374], ["Ga", 0.1667, 0.3333, 0.374], ["Ga", 0.3333, 0.6667, 0.374], ["Ga", 0.3333, 0.1667, 0.374], ["Ga", 0.5, 0.5, 0.374], ["Ga", 0.6667, 0.8333, 0.374], ["Ga", 0.5, 0.0, 0.374], ["Ga", 0.6667, 0.3333, 0.374], ["Ga", 0.8333, 0.6667, 0.374], ["Ga", 0.8333, 0.1667, 0.374], ["N", 0.1667, 0.6667, 0.3604], ["N", 0.3333, 1.0, 0.3604], ["N", 0.1667, 0.1667, 0.3604], ["N", 0.3333, 0.5, 0.3604], ["N", 0.5, 0.8333, 0.3604], ["N", 0.5, 0.3333, 0.3604], ["N", 0.6667, 0.6667, 0.3604], ["N", 0.8333, 1.0, 0.3604], ["N", 0.6667, 0.1667, 0.3604], ["N", 0.8333, 0.5, 0.3604], ["N", 0.0, 0.8333, 0.3604], ["N", 1.0, 0.3333, 0.3604], ["H", 0.3333, 1.0, 0.3388], ["H", 0.1667, 0.1667, 0.3388], ["H", 0.3333, 0.5, 0.3388], ["H", 0.5, 0.8333, 0.3388], ["H", 0.6667, 0.6667, 0.3388], ["H", 0.6667, 0.1667, 0.3388], ["H", 0.8333, 0.5, 0.3388], ["H", 0.0, 0.8333, 0.3388], ["H", 1.0, 0.3333, 0.3388], ["Ga", 0.999, 0.4959, 0.0009], ["Ga", 0.1686, 0.8376, 0.0022], ["Ga", 0.0002, 0.9987, 0.0003], ["Ga", 0.1678, 0.3309, 0.9992], ["Ga", 0.3385, 0.6637, 0.0005], ["Ga", 0.3332, 0.1645, 0.9989], ["Ga", 0.5046, 0.4976, 0.0], ["Ga", 0.6647, 0.8269, 0.9971], ["Ga", 0.4979, 0.9946, 0.9984], ["Ga", 0.6692, 0.3312, 0.9999], ["Ga", 0.8333, 0.6638, 0.9989], ["Ga", 0.8299, 0.1598, 0.0023], ["N", 0.1689, 0.6659, 0.0125], ["N", 0.3354, 0.0008, 0.014], ["N", 0.1668, 0.1642, 0.0136], ["N", 0.3361, 0.4971, 0.0135], ["N", 0.5015, 0.8303, 0.0134], ["N", 0.5012, 0.3297, 0.0128], ["N", 0.6693, 0.6644, 0.0133], ["N", 0.8316, 0.9935, 0.0135], ["N", 0.6645, 0.1627, 0.0139], ["N", 0.8352, 0.5, 0.0135], ["N", 0.9981, 0.8309, 0.0134], ["N", 0.9993, 0.3301, 0.0137], ["Ga", 0.1674, 0.6666, 0.0548], ["Ga", 0.3347, 0.0012, 0.0549], ["Ga", 0.1669, 0.1664, 0.0547], ["Ga", 0.3339, 0.4995, 0.0548], ["Ga", 0.501, 0.8336, 0.0545], ["Ga", 0.4999, 0.3326, 0.0544], ["Ga", 0.6672, 0.667, 0.0544], ["Ga", 0.8326, 0.9981, 0.0548], ["Ga", 0.6656, 0.1659, 0.0549], ["Ga", 0.8332, 0.5003, 0.0548], ["Ga", 0.9989, 0.8328, 0.0549], ["Ga", 0.0003, 0.3328, 0.055], ["N", 0.0, 0.5, 0.0685], ["N", 0.1667, 0.8333, 0.0685], ["N", 0.0, 0.0, 0.0685], ["N", 0.1667, 0.3333, 0.0685], ["N", 0.3333, 0.6667, 0.0685], ["N", 0.3333, 0.1667, 0.0685], ["N", 0.5, 0.5, 0.0685], ["N", 0.6667, 0.8333, 0.0685], ["N", 0.5, 0.0, 0.0685], ["N", 0.6667, 0.3333, 0.0685], ["N", 0.8333, 0.6667, 0.0685], ["N", 0.8333, 0.1667, 0.0685], ["Ga", 0.0, 0.5, 0.1099], ["Ga", 0.1667, 0.8333, 0.1099], ["Ga", 0.0, 0.0, 0.1099], ["Ga", 0.1667, 0.3333, 0.1099], ["Ga", 0.3333, 0.6667, 0.1099], ["Ga", 0.3333, 0.1667, 0.1099], ["Ga", 0.5, 0.5, 0.1099], ["Ga", 0.6667, 0.8333, 0.1099], ["Ga", 0.5, 0.0, 0.1099], ["Ga", 0.6667, 0.3333, 0.1099], ["Ga", 0.8333, 0.6667, 0.1099], ["Ga", 0.8333, 0.1667, 0.1099], ["N", 0.1667, 0.6667, 0.1235], ["N", 0.3333, 1.0, 0.1235], ["N", 0.1667, 0.1667, 0.1235], ["N", 0.3333, 0.5, 0.1235], ["N", 0.5, 0.8333, 0.1235], ["N", 0.5, 0.3333, 0.1235], ["N", 0.6667, 0.6667, 0.1235], ["N", 0.8333, 1.0, 0.1235], ["N", 0.6667, 0.1667, 0.1235], ["N", 0.8333, 0.5, 0.1235], ["N", 0.0, 0.8333, 0.1235], ["N", 1.0, 0.3333, 0.1235], ["Ga", 0.1667, 0.6667, 0.1649], ["Ga", 0.3333, 1.0, 0.1649], ["Ga", 0.1667, 0.1667, 0.1649], ["Ga", 0.3333, 0.5, 0.1649], ["Ga", 0.5, 0.8333, 0.1649], ["Ga", 0.5, 0.3333, 0.1649], ["Ga", 0.6667, 0.6667, 0.1649], ["Ga", 0.8333, 1.0, 0.1649], ["Ga", 0.6667, 0.1667, 0.1649], ["Ga", 0.8333, 0.5, 0.1649], ["Ga", 0.0, 0.8333, 0.1649], ["Ga", 1.0, 0.3333, 0.1649], ["N", 0.0, 0.5, 0.1785], ["N", 0.1667, 0.8333, 0.1785], ["N", 0.0, 0.0, 0.1785], ["N", 0.1667, 0.3333, 0.1785], ["N", 0.3333, 0.6667, 0.1785], ["N", 0.3333, 0.1667, 0.1785], ["N", 0.5, 0.5, 0.1785], ["N", 0.6667, 0.8333, 0.1785], ["N", 0.5, 0.0, 0.1785], ["N", 0.6667, 0.3333, 0.1785], ["N", 0.8333, 0.6667, 0.1785], ["N", 0.8333, 0.1667, 0.1785], ["Ga", 0.0, 0.5, 0.2199], ["Ga", 0.1667, 0.8333, 0.2199], ["Ga", 0.0, 0.0, 0.2199], ["Ga", 0.1667, 0.3333, 0.2199], ["Ga", 0.3333, 0.6667, 0.2199], ["Ga", 0.3333, 0.1667, 0.2199], ["Ga", 0.5, 0.5, 0.2199], ["Ga", 0.6667, 0.8333, 0.2199], ["Ga", 0.5, 0.0, 0.2199], ["Ga", 0.6667, 0.3333, 0.2199], ["Ga", 0.8333, 0.6667, 0.2199], ["Ga", 0.8333, 0.1667, 0.2199], ["N", 0.1667, 0.6667, 0.2334], ["N", 0.3333, 1.0, 0.2334], ["N", 0.1667, 0.1667, 0.2334], ["N", 0.3333, 0.5, 0.2334], ["N", 0.5, 0.8333, 0.2334], ["N", 0.5, 0.3333, 0.2334], ["N", 0.6667, 0.6667, 0.2334], ["N", 0.8333, 1.0, 0.2334], ["N", 0.6667, 0.1667, 0.2334], ["N", 0.8333, 0.5, 0.2334], ["N", 0.0, 0.8333, 0.2334], ["N", 1.0, 0.3333, 0.2334], ["H", 0.3333, 1.0, 0.255], ["H", 0.1667, 0.1667, 0.255], ["H", 0.3333, 0.5, 0.255], ["H", 0.5, 0.8333, 0.255], ["H", 0.6667, 0.6667, 0.255], ["H", 0.6667, 0.1667, 0.255], ["H", 0.8333, 0.5, 0.255], ["H", 0.0, 0.8333, 0.255], ["H", 1.0, 0.3333, 0.255], ["O", 0.0273, 0.7807, 0.7397], ["Sc", 0.1602, 0.5013, 0.6569], ["Sc", 0.5015, 0.8281, 0.9343], ["O", 0.7672, 0.5205, 0.7409], ["O", 0.0084, 0.4967, 0.9606], ["Sc", 0.235, 0.1995, 0.8718], ["Sc", 0.1965, 0.9283, 0.7203], ["O", 0.2501, 0.3535, 0.8468], ["O", 0.5321, 0.5757, 0.8471], ["N", 0.6595, 0.8133, 0.9574], ["Nd", 0.3338, 0.3467, 0.6992], ["Sc", 0.8349, 0.4897, 0.9342], ["Sc", 0.681, 0.3497, 0.714], ["O", 0.6991, 0.2515, 0.86], ["O", 0.318, 0.3828, 0.7439], ["Sc", 0.6261, 0.7051, 0.8137], ["Sc", 0.4957, 0.6789, 0.6573], ["O", 0.6713, 0.8472, 0.634], ["Sc", 0.8229, 0.9777, 0.9376], ["O", 0.7958, 0.8538, 0.7394], ["Sc", 0.6551, 0.1572, 0.9404], ["N", 0.4962, 0.8508, 0.6817], ["O", 0.5211, 0.5218, 0.7911], ["O", 0.3334, 0.6774, 0.633], ["O", 0.2269, 0.5799, 0.8688], ["O", 0.837, 0.6838, 0.6345], ["O", 0.3396, 0.1631, 0.6324], ["O", 0.1707, 0.6893, 0.6803], ["O", 0.2368, 0.0912, 0.7433], ["O", 0.4648, 0.7009, 0.7371], ["Sc", 0.9171, 0.8393, 0.7655], ["Sc", 0.0095, 0.1795, 0.6564], ["O", 0.5021, 0.0138, 0.6327], ["O", 0.1639, 0.8418, 0.9624], ["O", 0.4927, 0.7498, 0.7935], ["O", 0.4811, 0.6341, 0.9119], ["O", 0.8384, 0.6589, 0.9587], ["Sc", 0.6477, 0.8236, 0.715], ["O", 0.8268, 0.1477, 0.9626], ["Sc", 0.6659, 0.013, 0.6572], ["Sc", 0.0107, 0.4016, 0.7597], ["O", 0.0013, 0.2221, 0.7448], ["N", 0.4893, 0.9863, 0.9589], ["O", 0.5134, 0.5024, 0.9607], ["Sc", 0.4242, 0.1569, 0.7715], ["O", 0.5389, 0.3582, 0.6832], ["Sc", 0.5083, 0.0289, 0.7107], ["O", 0.9178, 0.2116, 0.8339], ["O", 0.0555, 0.0369, 0.856], ["O", 0.0277, 0.6648, 0.9164], ["Sc", 0.1641, 0.2022, 0.7642], ["Sc", 0.3503, 0.4827, 0.9408], ["O", 0.338, 0.0164, 0.6809], ["Sc", 0.8453, 0.851, 0.6614], ["Sc", 0.3871, 0.5516, 0.7694], ["Sc", 0.7518, 0.502, 0.7829], ["O", 0.8045, 0.6982, 0.7965], ["O", 0.8406, 0.3193, 0.9151], ["Sc", 0.4934, 0.8871, 0.7649], ["O", 0.9832, 0.1621, 0.9151], ["Nd", 0.8208, 0.1576, 0.8808], ["O", 0.6537, 0.0033, 0.7333], ["N", 0.1669, 0.3301, 0.9596], ["Sc", 0.0072, 0.6795, 0.6557], ["Sc", 0.3378, 0.8475, 0.6562], ["O", 0.1851, 0.4409, 0.7864], ["Sc", 0.9533, 0.0537, 0.8233], ["Sc", 0.1696, 0.7155, 0.8827], ["Sc", 0.0066, 0.8354, 0.9359], ["Sc", 0.8541, 0.171, 0.7157], ["Sc", 0.5068, 0.1896, 0.6563], ["N", 0.667, 0.1809, 0.6818], ["O", 0.7006, 0.3362, 0.9616], ["O", 0.1645, 0.0038, 0.9128], ["Sc", 0.9846, 0.3075, 0.9428], ["O", 0.7829, 0.8837, 0.836], ["O", 0.0058, 0.0265, 0.7855], ["O", 0.8268, 0.0115, 0.6817], ["O", 0.67, 0.3524, 0.6335], ["Sc", 0.6687, 0.5233, 0.6581], ["O", 0.9938, 0.3255, 0.6793], ["Nd", 0.9041, 0.8062, 0.8655], ["O", 0.6964, 0.4996, 0.9077], ["O", 0.3121, 0.8147, 0.9153], ["Sc", 0.1635, 0.1653, 0.9367], ["O", 0.6733, 0.998, 0.9138], ["O", 0.9983, 0.0062, 0.6332], ["O", 0.3124, 0.1493, 0.9601], ["O", 0.5185, 0.5283, 0.6341], ["O", 0.0573, 0.7385, 0.8559], ["O", 0.8519, 0.3417, 0.7287], ["O", 0.9977, 0.9917, 0.9601], ["O", 0.1514, 0.1585, 0.6795], ["Sc", 0.3766, 0.5212, 0.8746], ["Sc", 0.5918, 0.3107, 0.8848], ["Sc", 0.3021, 0.6911, 0.7141], ["O", 0.6658, 0.6924, 0.6807], ["Sc", 0.8396, 0.345, 0.6572], ["N", 0.0012, 0.5118, 0.6345], ["O", 0.3043, 0.2201, 0.7948], ["O", 0.8425, 0.8237, 0.9128], ["O", 0.3332, 0.6523, 0.9599], ["O", 0.1711, 0.8458, 0.6323], ["Sc", 0.4367, 0.3665, 0.8208], ["Nd", 0.7083, 0.216, 0.8124], ["Nd", 0.099, 0.4446, 0.8284], ["O", 0.3284, 0.5423, 0.6835], ["O", 0.8325, 0.1745, 0.6329], ["O", 0.8422, 0.5175, 0.6821], ["O", 0.0174, 0.851, 0.6788], ["O", 0.4304, 0.2644, 0.8595], ["N", 0.8886, 0.4218, 0.7922], ["N", 0.344, 0.878, 0.7348], ["Sc", 0.1738, 0.0194, 0.6561], ["O", 0.1176, 0.5696, 0.7351], ["O", 0.5128, 0.1596, 0.913], ["Sc", 0.1751, 0.6844, 0.9463], ["O", 0.5101, 0.0468, 0.7876], ["Sc", 0.3432, 0.0153, 0.9344], ["Sc", 0.6639, 0.648, 0.9331], ["Sc", 0.9557, 0.5936, 0.722], ["O", 0.1552, 0.3433, 0.6329], ["O", 0.5839, 0.323, 0.7992], ["O", 0.2907, 0.3391, 0.9058], ["O", 0.5269, 0.1993, 0.7345]]}, "definitions": "The barrier for holes is the channel's valence edge less the insulator's, and that for electrons is the insulator's conduction edge less the channel's. By our own rule, the glass's valence edge passes over one filled level for every 20 anions, which in oxides usually puts it 0.2 to 0.7 eV under the highest, and with nitrogen can put it further. Its conduction edge passes over up to as many empty levels that are spread over fewer than ten atoms.", "run_times": ["r²SCAN and HSE06 on the channel's crystal in our DFT code (4 atoms): 11 s on 16 vCPUs (Intel Xeon).", "melt, quench and vibrations of the glass with PET-MAD, 6 runs (102 atoms): 1,463 to 1,666 s each on 4 vCPUs (AMD EPYC, Intel Xeon).", "r²SCAN relaxation of the glass in our DFT code, 6 runs (102 atoms): 196 to 900 s each on 16 vCPUs (AMD EPYC, Intel Xeon).", "levels of the glass in our DFT code, once with HSE06 and twice with dielectric-dependent PBE0, 6 runs (102 atoms): 392 to 574 s each on 16 vCPUs (Intel Xeon).", "melt and quench of the insulator on the channel with PET-MAD, 10 runs (293 atoms): 1,364 to 2,075 s each on 16 vCPUs (AMD EPYC).", "r²SCAN relaxation of the stack in our DFT code, 10 runs (383 atoms): 501 to 1,733 s each on 16 vCPUs (Intel Xeon)."]}